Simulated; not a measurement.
{"step": "AlH(CH3)Cl* → AlHCl* + CH3*", "face": "RhAl(110)", "about": "Part of a network of reactions for the thermal atomic layer deposition of RhAl on itself. The slab was cut from the crystal at rev-vdW-DF2's lattice (a = 2.990 Å), and is 6.4 Å thick, with its lowest 50% of atoms held and Al and Rh outermost. In rev-vdW-DF2 it had the lowest surface energy of 8 endings of 5 low-index faces that aren't polar, each in its smallest cell, at chemical potentials midway between those of the film's equilibria with its two neighbouring solids. In rev-vdW-DF2's tests of this slab with Cl, CO and an adatom, a finer k-mesh than the energies' moved an energy of adsorption by up to 0.04 eV (2.3%), a wider cell (where the site was the same) by 0.009 eV (0.5%), and more held layers by 0.06 eV (3.7%), where the percentages are of those energies' mean size.", "method": "Plane-wave PAW DFT in our DFT code. rev-vdW-DF2 made the structures and vibrations, from starts that learned potentials proposed, and r²SCAN+rVV10, optB88-vdW and RPBE are single points on those structures. optB88-vdW is close kin to rev-vdW-DF2, so their agreement shows little, and RPBE has no dispersion, so it binds large fragments too weakly. A star marks what is adsorbed. Each fragment is alone in its cell on a clean face, where a film that grows is crowded and rough. Energies are electronic, with no zero-point energy unless they say so. The slab is Al32Rh32, with its lowest 32 atoms held, in a cell of 1.01 nm² by 25 Å, with a dipole correction. Its k-mesh is 2×2 shifted for structures and 3×3 for energies, which are extrapolated from a Gaussian smearing of 0.2 eV. Each energy had a search for lower electronic states. rev-vdW-DF2's also tested for a magnet, and the other methods have spin only where it found one. Wavenumbers are with the slab held still, so by the reduced mass the stretch of a bond to one of its atoms is too low, by up to about half where that atom is much the lighter. Reactants and products are each at their lowest found, and apart, from runs that aren't among those timed here. Free molecules and solids were relaxed in rev-vdW-DF2 too, in cells and meshes of their own, and each method has one cutoff for them and the slab. Atoms count as bonded within 1.22 times the sum of their covalent radii plus 0.1 Å, and hollows of different stacking aren't told apart.", "search": "The learned potential PET-MAD began 18 scans and 40 guesses with the bonds half made, and refined the lowest, which it also tried at 24 other places. Another learned potential climbed from 32 copies of the lowest tops. DFT tried 1 of the lowest paths, and a lower one may exist. Moves between sites and conformers are taken to be faster than the step. One calculator jumped between all these structures, which is the likely cause of any warning on its trajectory's energy.", "known_errors": ["Against 15 barriers of small molecules on Ru, Rh, Ir and NiAl, derived from measurements (three are those of functionals that match molecular beams, one of them RPBE), the mean absolute error was 0.41 eV (46% of the mean size) in rev-vdW-DF2, 0.50 (55%) in r²SCAN+rVV10, 0.35 (39%) in optB88-vdW and 0.16 (18%) in RPBE. On average rev-vdW-DF2 put the 7 from the gas 0.56 eV (77%) too low, the 5 splittings on the surface 0.29 eV (31%) too low and the 3 recombinations 0.28 eV (22%) too high. In rev-vdW-DF2, 29 differences between them of over 0.2 eV (0.87 on average) were 58% off, and 86% had the right sign. So rev-vdW-DF2 missed our pass mark (0.2 eV and 25%, with differences under 50% off and 85% right in sign). RPBE met it. Trends between faces are barely tested. No measured case had a halogen, a precursor or a large ligand, or was on Mo or a silicide.", "In all 26 whole reactions that were checked against tabulated enthalpies (of metal halides, carbonyls and RuO₄), all four methods put the way from the gaseous precursor to the film too far uphill, by a mean 1.6 to 1.9 eV a molecule (47% to 57% of the mean size). Their spread doesn't show this error, and how it's shared among the steps is unknown.", "A random 162 steps were searched again on PET-MAD alone, about three times as hard and from another seed. In rev-vdW-DF2 its top was over 0.1 eV lower (about 14% of a typical barrier) in 24, and that much higher in 11. Only 10 of the lower ones were converged saddles that lead to the products, and those were at most 0.5 eV lower.", "As a test of the program alone, VASP made r²SCAN+rVV10 single points on the same structures for 1099 steps of smaller fragments without spin. Its barriers differed from our DFT code's by a mean 0.004 eV (0.6% of their mean size), and by at most 0.03."], "outcome": "The top is a saddle that was converged on DFT's forces, with a negative curvature along its mode. DFT relaxations from its two sides gave the structures before and after it. Those could stop at 0.05 eV/Å, so either may be a shelf and no true minimum.", "top_above_the_reactants_eV": {"rev-vdW-DF2": 0.66, "r²SCAN+rVV10": 0.59, "optB88-vdW": 0.69, "RPBE": 0.74, "range": "0.15 eV, 22% of their mean size (0.10 eV without RPBE)"}, "top_above_the_free_molecule_eV": {"rev-vdW-DF2": -2.0, "r²SCAN+rVV10": -2.39, "optB88-vdW": -1.88, "RPBE": -1.14, "range": "1.25 eV, 67% of their mean size (0.51 eV without RPBE)", "signs": "agree"}, "reaction_energy_eV": {"rev-vdW-DF2": 0.21, "r²SCAN+rVV10": 0.09, "optB88-vdW": 0.33, "RPBE": 0.31, "range": "0.24 eV, 102% of their mean size (0.24 eV without RPBE)", "signs": "agree"}, "rates": {"about": "By transition-state theory, at kT/h over the highest in free energy of the top and the two sides, with no tunnelling, diffusion or count of equivalent paths. Where two fragments meet, a constant is per site, and is to be multiplied by both coverages. The adsorbate's atoms vibrate harmonically on a rigid slab, with imaginary modes and those under 50 cm⁻¹ raised to that, which understates the entropy of what is loosely bound.", "°C": [200, 300, 400], "forward": {"rev-vdW-DF2_zero_point_change_to_the_top_eV": -0.04, "rev-vdW-DF2_prefactor_over_the_top_at_300_°C_per_s": "1.9e+12", "log10_rate_constant_per_s": {"rev-vdW-DF2": [5.7, 6.9, 7.7], "r²SCAN+rVV10": [6.4, 7.5, 8.2], "optB88-vdW": [5.3, 6.5, 7.4], "RPBE": [4.8, 6.1, 7.0], "range": [1.6, 1.4, 1.2], "range_without_RPBE": [1.1, 1.0, 0.8]}}, "backward": {"rev-vdW-DF2_zero_point_change_to_the_top_eV": 0.0, "rev-vdW-DF2_prefactor_over_the_top_at_300_°C_per_s": "4.6e+12", "log10_rate_constant_per_s": {"rev-vdW-DF2": [7.9, 8.8, 9.4], "r²SCAN+rVV10": [7.3, 8.2, 8.9], "optB88-vdW": [8.8, 9.5, 9.9], "RPBE": [8.1, 8.9, 9.4], "range": [1.5, 1.3, 1.0], "range_without_RPBE": [1.5, 1.3, 1.0]}}, "from_the_gas": {"about": "Of an ideal gas that is trapped at every collision, and then either leaves or takes this step, on 15 sites a nm².", "collisions_per_site_and_s_at_10_Pa": [9100.0, 8300.0, 7600.0], "log10_chance_per_collision": {"rev-vdW-DF2": [0.0, 0.0, 0.0], "r²SCAN+rVV10": [0.0, 0.0, 0.0], "optB88-vdW": [0.0, 0.0, 0.0], "RPBE": [0.0, 0.0, 0.0], "range": [0.0, 0.0, 0.0], "range_without_RPBE": [0.0, 0.0, 0.0]}}}, "in_rev-vdW-DF2": {"apart": {"AlH(CH3)Cl*": "Al to 2 Al and 2 Rh; Cl to 1 Al; H to 1 Rh", "AlHCl*": "Al to 2 Al and 2 Rh; H to 1 Rh", "CH3*": "C to 1 Al and 2 Rh"}, "along_the_path": {"before": {"eV_against_the_top_on_the_structures_mesh": -0.67, "parting_Al1–C2_Å": 1.96, "bonded": "Al to 2 Al and 2 Rh; Cl to 1 Al; H to 1 Rh"}, "top": {"eV_against_the_top_on_the_structures_mesh": 0.0, "parting_Al1–C2_Å": 2.62, "bonded": "Al to 2 Al and 2 Rh; C to 1 Al; H to 1 Rh"}, "after": {"eV_against_the_top_on_the_structures_mesh": -0.3, "parting_Al1–C2_Å": 3.65, "bonded": "Al to 2 Al and 2 Rh; C to 1 Al and 2 Rh; H to 1 Rh"}}, "at_the_top": {"bonds_to_the_slab_Å": {"Al1–Rh(s)": [2.41, 2.5], "Al1–Al(s)": [2.68, 3.02], "C2–Al(s)": [2.11], "H7–Rh(s)": [1.65]}, "own_bonds_Å": {"C2–H3": 1.1, "C2–H4": 1.11, "C2–H5": 1.12, "Al1–Cl6": 2.11, "Al1–H7": 1.99}, "bader_charge_e": 0.16, "bader_charges_e": {"Al1": 1.97, "C2": -0.73, "H3": 0.02, "H4": -0.0, "H5": 0.01, "Cl6": -0.8, "H7": -0.3}, "work_function_eV": {"clean": 5.05, "with_it": 5.2}, "d_band_centre_of_the_bonded_atoms_when_clean_eV": -1.61, "largest_move_of_a_slab_atom_Å": 0.15, "wavenumbers_cm-1": "166i 51 63 124 153 176 197 221 305 376 509 551 608 649 1195 1345 1366 1732 2772 2882 2989", "structure_Å": "Al1 0.00 0.00 1.84; C2 -1.94 1.75 2.11; H3 -2.74 1.15 2.57; H4 -1.11 1.83 2.84; H5 -2.31 2.80 2.08; Cl6 0.35 -0.35 3.90; H7 1.14 1.60 1.55; Al(s) -1.63 1.21 0.09; Al(s) 1.97 -1.30 -0.04; Rh(s) -0.64 -1.23 -0.14; Rh(s) 1.12 1.20 -0.05"}}, "notes": ["No barrier was sought between the gas and its adsorbed state."], "doubts": ["Some of these results are doubtful; see the notes after them."], "notes_on_the_results": {"doubts": ["AlHCl* is 0.61 eV higher in rev-vdW-DF2 in the lowest pose found with no bond past the usual limit."]}, "run_times": ["a search for a fragment's poses with the learned potential PET-MAD (71 atoms): 353 s on 16 vCPUs (Intel Xeon).", "a search for a step's saddles with the learned potential PET-MAD (71 atoms): 934 s on 16 vCPUs (AMD EPYC).", "rev-vdW-DF2 search for a saddle and its ends in our DFT code, with the learned potential PET-MAD choosing the steps (71 atoms): 332 s on 16 vCPUs (AMD EPYC).", "rev-vdW-DF2 relaxation of a slab in our DFT code (64 atoms): 21 s on 16 vCPUs (AMD EPYC).", "rev-vdW-DF2 single point on a slab in our DFT code, with a search for lower electronic states, 3 runs (64 to 71 atoms): 12 to 238 s each on 16 vCPUs (AMD EPYC).", "r²SCAN+rVV10 single point on a slab in our DFT code, with a search for lower electronic states, 2 runs (64 to 71 atoms): 72 to 81 s each on 16 vCPUs (AMD EPYC).", "optB88-vdW single point on a slab in our DFT code, with a search for lower electronic states, 2 runs (64 to 71 atoms): 21 to 127 s each on 16 vCPUs (AMD EPYC, Intel Xeon).", "RPBE single point on a slab in our DFT code, with a search for lower electronic states, 2 runs (64 to 71 atoms): 18 to 38 s each on 16 vCPUs (AMD EPYC, Intel Xeon).", "searches for saddles and their ends with a learned potential, and not DFT (71 atoms): 10 s on one shared H100.", "rev-vdW-DF2 force constants of an adsorbate by finite differences in our DFT code, 2 runs (71 atoms): 208 to 255 s each on 16 vCPUs (AMD EPYC)."]}